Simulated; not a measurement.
{"material": "amorphous La₀.₇Ti₀.₃O₁N₀.₄₃ on GaN", "family": "amorphous insulators on GaN and silicon carbide", "design": {"channel": "GaN", "host": "La", "guest": "Ti", "share": 0.3, "nitrogen": 0.3}, "what": "one cell of amorphous La₀.₇Ti₀.₃O₁N₀.₄₃", "formula": "La28Ti12N18O39", "method": "Quenched from the melt with the learned potential PET-MAD, which also gave the vibrations, and relaxed with its cell in r²SCAN (our DFT code). The gap with vibrations is from one snapshot, so its difference from the gap at rest is noisy. A gap is at Γ. It passes over one filled level for every 20 anions, and up to as many empty ones that are spread over fewer than ten atoms. The optical permittivity is from r²SCAN in VASP.", "check_against_measurements": {"summary": "Barriers for holes were compared with 18 photoemission values from three groups, mostly of simple oxides on GaN. A change of insulator within one group's values was 0.63 eV off, against 1.03 eV for predicting no change, but among the metal oxides alone it was hardly better than predicting no change. Barriers for electrons failed the same check (1.6 eV off, no better than no change), and oxynitrides, the interface's own dipole and the other properties are unchecked.", "properties": {"barrier for holes": {"bar": "missed, with an error in a change of 0.63 eV, where 0.5 was allowed and predicting no change gives 1.03", "least_change_taken_as_resolved": "0.65 eV"}}, "failed": {"barrier for electrons": "an error in a change of 1.63 eV, against a bar of 0.50 and 1.60 for predicting no change"}}, "known_limit": "Against 12 measured cases on GaN and SiC, ten of this method's conduction edges were within about 0.8 eV, as often high as low. MgO's was about 3 eV too low, and that of an oxide of Al and Ti 1.5 eV too high. So a change in the barrier for electrons between insulators was no better than predicting none.", "caveats": ["By our own rule, a cell is partly crystallised if its cations' strongest Bragg peak is over half a perfect crystal's. Glassy ones have 0.15 to 0.4 of it, and some lie between.", "The hybrid's gaps of these glasses can miss those of real films by about 2 eV either way. Silica's is 9.9 eV against a measured 8.9 (Afanas'ev and Stesmans, 2000), and MgO's barriers on GaN are 2.3 eV for holes and 0.1 for electrons, against a measured 1.2 and 2.8 (Supardan and colleagues, 2019)."], "quench_ps": 13.8, "partly_crystallised": false, "density_g_cm3": 5.478, "optical_permittivity_zz": 5.161, "gap_ev": {"r2scan": 2.493, "hse06": 3.334, "dielectric_dependent_pbe0": 3.65, "dielectric_dependent_pbe0_with_vibrations": 3.253}, "cations": {"La": {"anions_around": 6.214, "median_bond_angstrom": 2.484}, "Ti": {"anions_around": 4.333, "median_bond_angstrom": 1.893}}, "largest_force_left_ev_angstrom": 0.043, "structure_from_learned_potential": {"lattice_angstrom": [[11.756, 0.0, 0.0], [0.0, 11.756, 0.0], [0.0, 0.0, 11.756]], "sites_fractional": [["O", 0.0677, 0.6817, 0.9091], ["Ti", 0.2219, 0.3019, 0.4216], ["N", 0.3185, 0.9653, 0.0427], ["O", 0.0867, 0.6974, 0.5777], ["La", 0.7206, 0.0317, 0.2784], ["Ti", 0.3938, 0.9577, 0.9039], ["N", 0.0084, 0.7056, 0.187], ["La", 0.2425, 0.0903, 0.1812], ["O", 0.9355, 0.487, 0.622], ["N", 0.1695, 0.4408, 0.2003], ["La", 0.2613, 0.584, 0.5795], ["O", 0.271, 0.5088, 0.7678], ["Ti", 0.1838, 0.4148, 0.8568], ["O", 0.2325, 0.4628, 0.9928], ["N", 0.4466, 0.108, 0.8391], ["La", 0.6209, 0.5163, 0.6862], ["La", 0.5364, 0.8096, 0.4746], ["La", 0.3675, 0.6272, 0.9229], ["N", 0.2218, 0.2058, 0.5486], ["La", 0.3891, 0.3172, 0.6792], ["O", 0.2156, 0.2774, 0.7947], ["O", 0.318, 0.7002, 0.1142], ["Ti", 0.7274, 0.8912, 0.0437], ["La", 0.0628, 0.5803, 0.3485], ["N", 0.8943, 0.2577, 0.5201], ["O", 0.0771, 0.9652, 0.1321], ["O", 0.9429, 0.3291, 0.0604], ["O", 0.8756, 0.1483, 0.2258], ["N", 0.4867, 0.1549, 0.59], ["Ti", 0.0701, 0.3208, 0.2025], ["Ti", 0.3676, 0.1198, 0.4884], ["N", 0.6288, 0.9914, 0.1038], ["La", 0.9824, 0.1105, 0.4199], ["N", 0.52, 0.9133, 0.6738], ["N", 0.4171, 0.0512, 0.3435], ["N", 0.3833, 0.2732, 0.4], ["O", 0.6927, 0.108, 0.7221], ["O", 0.6917, 0.8308, 0.3577], ["O", 0.946, 0.2025, 0.7948], ["Ti", 0.4665, 0.1962, 0.2828], ["La", 0.8485, 0.3553, 0.8787], ["La", 0.1714, 0.0757, 0.7375], ["La", 0.8774, 0.0109, 0.7468], ["N", 0.2722, 0.899, 0.8023], ["O", 0.4641, 0.723, 0.3031], ["N", 0.3862, 0.2625, 0.1437], ["Ti", 0.3638, 0.883, 0.6728], ["O", 0.3506, 0.7607, 0.5785], ["La", 0.8364, 0.4483, 0.4595], ["La", 0.5147, 0.2586, 0.9683], ["N", 0.0018, 0.8902, 0.3701], ["O", 0.796, 0.0232, 0.4738], ["O", 0.0338, 0.4467, 0.8404], ["O", 0.8791, 0.6426, 0.4053], ["O", 0.5346, 0.6215, 0.8322], ["O", 0.0398, 0.9962, 0.8811], ["O", 0.9538, 0.4089, 0.2865], ["La", 0.1427, 0.8544, 0.9712], ["La", 0.9633, 0.1156, 0.0393], ["O", 0.6657, 0.7463, 0.0729], ["N", 0.1289, 0.2213, 0.3182], ["O", 0.6628, 0.3898, 0.5349], ["La", 0.5277, 0.4324, 0.3906], ["O", 0.822, 0.5389, 0.0935], ["O", 0.6924, 0.3372, 0.0089], ["Ti", 0.9901, 0.8594, 0.2169], ["O", 0.8432, 0.8972, 0.1564], ["La", 0.6419, 0.7926, 0.7892], ["Ti", 0.3284, 0.4106, 0.1299], ["O", 0.8448, 0.812, 0.695], ["Ti", 0.34, 0.6476, 0.2576], ["O", 0.642, 0.7014, 0.5901], ["O", 0.4492, 0.4681, 0.027], ["O", 0.5315, 0.363, 0.7989], ["La", 0.949, 0.6394, 0.7462], ["N", 0.4835, 0.8321, 0.9312], ["La", 0.8426, 0.819, 0.4969], ["N", 0.7741, 0.5414, 0.828], ["La", 0.0195, 0.5513, 0.0502], ["O", 0.435, 0.4832, 0.5681], ["O", 0.2377, 0.6759, 0.3729], ["O", 0.1212, 0.2054, 0.0885], ["O", 0.0417, 0.9992, 0.6083], ["La", 0.7753, 0.6723, 0.2358], ["La", 0.6998, 0.1913, 0.5341], ["La", 0.1517, 0.8561, 0.4973], ["La", 0.4748, 0.8584, 0.1331], ["O", 0.1595, 0.4371, 0.4864], ["La", 0.0339, 0.3218, 0.6421], ["O", 0.2957, 0.9882, 0.5779], ["O", 0.6952, 0.4971, 0.3014], ["O", 0.7697, 0.923, 0.8974], ["Ti", 0.5397, 0.071, 0.717], ["La", 0.6529, 0.5475, 0.9882], ["O", 0.3902, 0.4993, 0.2536], ["La", 0.7819, 0.341, 0.1906], ["N", 0.6183, 0.2307, 0.3105]]}, "structure_after_r2scan": {"lattice_angstrom": [[11.833, -0.077, 0.43], [-0.077, 11.514, 0.263], [0.43, 0.263, 11.902]], "sites_fractional": [["O", 0.0269, 0.7056, 0.8971], ["Ti", 0.2188, 0.3157, 0.4116], ["N", 0.3141, 0.9584, 0.0518], ["O", 0.0815, 0.6881, 0.5669], ["La", 0.7135, 0.0324, 0.2782], ["Ti", 0.3817, 0.9495, 0.907], ["N", 0.0406, 0.7378, 0.1586], ["La", 0.2427, 0.0972, 0.1777], ["O", 0.8773, 0.4759, 0.6425], ["N", 0.2655, 0.4523, 0.2231], ["La", 0.2544, 0.5687, 0.5814], ["O", 0.2678, 0.5164, 0.7859], ["Ti", 0.1613, 0.4225, 0.867], ["O", 0.1537, 0.4745, 0.0099], ["N", 0.4427, 0.1022, 0.8408], ["La", 0.6512, 0.5184, 0.6869], ["La", 0.5159, 0.7735, 0.4799], ["La", 0.3596, 0.6387, 0.9212], ["N", 0.2027, 0.2077, 0.5358], ["La", 0.4156, 0.3293, 0.7435], ["O", 0.2025, 0.2821, 0.8052], ["O", 0.3745, 0.6689, 0.1272], ["Ti", 0.7274, 0.8877, 0.0505], ["La", 0.0792, 0.6303, 0.3263], ["N", 0.9024, 0.2563, 0.506], ["O", 0.0674, 0.9934, 0.1312], ["O", 0.9153, 0.3438, 0.0213], ["O", 0.8748, 0.1562, 0.2158], ["N", 0.4732, 0.1752, 0.6006], ["Ti", 0.1327, 0.3701, 0.1821], ["Ti", 0.3556, 0.1375, 0.5006], ["N", 0.6288, 0.002, 0.0942], ["La", 0.9834, 0.1215, 0.393], ["N", 0.5007, 0.9033, 0.6742], ["N", 0.399, 0.0514, 0.3631], ["N", 0.381, 0.2816, 0.3934], ["O", 0.6807, 0.0767, 0.7134], ["O", 0.6677, 0.8389, 0.3653], ["O", 0.9322, 0.207, 0.7871], ["Ti", 0.4705, 0.1872, 0.2941], ["La", 0.817, 0.3617, 0.8572], ["La", 0.1701, 0.0868, 0.7411], ["La", 0.8774, 0.0083, 0.7531], ["N", 0.2663, 0.8833, 0.8182], ["O", 0.5056, 0.6342, 0.3379], ["N", 0.42, 0.2218, 0.1411], ["Ti", 0.3473, 0.8758, 0.6779], ["O", 0.3235, 0.7578, 0.5829], ["La", 0.8586, 0.4545, 0.4523], ["La", 0.5565, 0.1788, 0.9873], ["N", 0.0164, 0.8841, 0.3653], ["O", 0.8022, 0.027, 0.4534], ["O", 0.0291, 0.458, 0.8096], ["O", 0.8749, 0.6562, 0.3845], ["O", 0.5268, 0.6194, 0.8267], ["O", 0.0355, 0.0133, 0.8849], ["O", 0.0092, 0.4627, 0.2281], ["La", 0.1161, 0.8569, 0.9758], ["La", 0.9846, 0.1572, 0.0298], ["O", 0.6458, 0.7517, 0.0869], ["N", 0.1339, 0.2522, 0.3001], ["O", 0.6795, 0.3889, 0.5397], ["La", 0.5377, 0.4218, 0.417], ["O", 0.7809, 0.5454, 0.1114], ["O", 0.6762, 0.332, 0.022], ["Ti", 0.9855, 0.8743, 0.214], ["O", 0.8324, 0.8866, 0.1641], ["La", 0.6356, 0.7978, 0.7901], ["Ti", 0.3915, 0.384, 0.1292], ["O", 0.8352, 0.8192, 0.6842], ["Ti", 0.3723, 0.5858, 0.258], ["O", 0.6503, 0.7033, 0.5847], ["O", 0.4194, 0.4417, 0.9852], ["O", 0.5935, 0.3455, 0.799], ["La", 0.9395, 0.6481, 0.7389], ["N", 0.4782, 0.8291, 0.9373], ["La", 0.8258, 0.8226, 0.4901], ["N", 0.7685, 0.5631, 0.8498], ["La", 0.9685, 0.5652, 0.0371], ["O", 0.4379, 0.4793, 0.5924], ["O", 0.2752, 0.6508, 0.3657], ["O", 0.1504, 0.2455, 0.0775], ["O", 0.0411, 0.9966, 0.6246], ["La", 0.7226, 0.6638, 0.2578], ["La", 0.7068, 0.1893, 0.5345], ["La", 0.1427, 0.8695, 0.5129], ["La", 0.4647, 0.8549, 0.134], ["O", 0.1417, 0.4435, 0.4802], ["La", 0.0243, 0.322, 0.6378], ["O", 0.2876, 0.9965, 0.5975], ["O", 0.7178, 0.4734, 0.3271], ["O", 0.7696, 0.9051, 0.9018], ["Ti", 0.5245, 0.0645, 0.7067], ["La", 0.6246, 0.5419, 0.9972], ["O", 0.494, 0.4651, 0.2015], ["La", 0.7744, 0.3415, 0.1856], ["N", 0.6228, 0.2175, 0.3248]]}, "run_times": ["r²SCAN and HSE06 on the channel's crystal in our DFT code (4 atoms): 11 s on 16 vCPUs (Intel Xeon).", "melt, quench and vibrations of the glass with PET-MAD, 6 runs (97 atoms): 1,618 to 2,582 s each on 4 vCPUs (AMD EPYC).", "r²SCAN relaxation of the glass in our DFT code, 6 runs (97 atoms): 433 to 887 s each on 16 vCPUs (AMD EPYC, Intel Xeon).", "levels of the glass in our DFT code, once with HSE06 and twice with dielectric-dependent PBE0, 6 runs (97 atoms): 292 to 486 s each on 16 vCPUs (AMD EPYC, Intel Xeon).", "melt and quench of the insulator on the channel with PET-MAD, 10 runs (273 atoms): 710 to 1,673 s each on 16 vCPUs (AMD EPYC, Intel Xeon).", "r²SCAN relaxation of the stack in our DFT code, 10 runs (363 atoms): 516 to 1,423 s each on 16 vCPUs (AMD EPYC, Intel Xeon)."]}